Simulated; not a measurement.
{"formula": "Ag2MgTiS4", "space_group": "I-4", "property": "large polarons", "method": {"name": "r²SCAN, by Fröhlich's model and Feynman's solution of it, from the band masses, the Born charges and the vibrations at Γ", "program": "dft", "known_error": "In our tests on six simple semiconductors and halides, the electrons' coupling lay within 20% of the value that follows from measurements in five (listed by Devreese, arXiv:cond-mat/0004497) and was half of it in CuCl (whose measured phonon we took from memory), and holes, edges of d or f bands and compounds of Pb, Bi or Po weren't tested."}, "notes": ["Masses are in electron masses, at the polar phonons' energy from each band edge, and α is the Fröhlich coupling. The model leaves out short-range forces, which can trap a carrier whatever its α.", "Here k is in the reciprocal vectors of the cell that is given.", "The remaining notes are on the crystal's structure and ground state.", "r²SCAN puts Cu's and Ag's filled d levels too high, so such a compound's gap is typically 0.6 to 1.1 eV too narrow, and can close."], "caution": "Some of these results are doubtful; see the notes after them.", "values": {"electron_frohlich_coupling": null, "electron_polaron_binding_meV": null, "electron_polaron_mass_m_e": null, "hole_frohlich_coupling": 1.03, "hole_polaron_binding_meV": 41, "hole_polaron_mass_m_e": 1.4, "mean_longitudinal_polar_phonon_meV": 39}, "structure": {"cell": {"a": 5.747, "c": 10.998}, "sites": [["Ag", "2a", 0, 0, 0], ["Ag", "2c", 0, 0.5, 0.25], ["Mg", "2b", 0, 0, 0.5], ["Ti", "2d", 0, 0.5, 0.75], ["S", "8g", 0.2212, 0.2632, 0.6307]], "relaxed_in": "r²SCAN", "starting_structure": "a calculated one from the Alexandria database"}, "ground_state": {"method": "r²SCAN", "program": "dft", "energy_above_hull_meV_per_atom": 27, "magnetic_order": "none"}, "notes_on_the_results": {"notes": ["ε∞ is 6.58 and ε₀ is 9.68, and 1/ε∞ − 1/ε₀, as a mean over directions, is 0.0486. The longitudinal polar modes that screen most lie between 12 and 56 meV. One mean stands for them only roughly.", "Electrons, at the zone-boundary point k = (0, 0, 1): the conductivity mass is 1.3, and α uses ⟨√m⟩² = 1.3. Summed over the polar modes, α is 1.10, and with a mean phonon of 39 meV the length √(ħ/2mω) is 8.6 Å. The polaron is bound by 43.0 meV, and its mass is 1.6. None of these numbers for the electrons counts as a value, since in r²SCAN another valley at Γ, or a flat stretch of the band, lies within 0.05 eV of their edge, and the model leaves that out.", "Holes, at a point near k = (0.46, 0.04, 0): the conductivity mass is 1.2, and α uses ⟨√m⟩² = 1.2. Summed over the polar modes, α is 1.03, and with a mean phonon of 39 meV the length √(ħ/2mω) is 9.1 Å. The polaron is bound by 40.7 meV, and its mass is 1.4."]}, "run_times": {"this_property": ["r²SCAN DFPT Γ-point phonons, permittivity and Born charges with their ground state (8 atoms, 75 k-points, further k-points of its own for the field's response): 39 s on 16 vCPUs (Intel Xeon).", "r²SCAN single point with band energies, 6 runs (8 atoms, 4×4×4 k-mesh): from 8 s (bands at 3 k-points) to 23 s (bands at 49 k-points) on 4 vCPUs (Intel Xeon), summing to 68 s.", "r²SCAN single point with band energies (8 atoms, 4×4×4 k-mesh, bands at 197 k-points): 5 s on 16 vCPUs (AMD EPYC).", "Together these used 16 vCPU-minutes."]}}